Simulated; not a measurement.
{"formula": "Cs2LiScAt6", "space_group": "Fm-3m", "property": "spin–orbit splittings at the band edges", "method": {"name": "r²SCAN with spin–orbit coupling", "program": "dft", "known_error": "In our tests on 11 semiconductors with no atom heavier than tellurium, r²SCAN's split-off energies were typically 5% under the measured ones (in Carrier and Wei, arXiv:cond-mat/0403409), while its gaps are usually too narrow, and its spin splittings have had only one test against measurement (Sakano et al., arXiv:1205.3005)."}, "notes": ["The bands, and so the gap, were made self-consistent with spin–orbit coupling, with no atom moved.", "The crystal has an inversion, which with time reversal keeps every level twofold, so no band's spins are split.", "The remaining notes are on the crystal's structure and ground state.", "Nearly all the compounds of At from which the hull is built are copies of like elements' compounds, so a missing competing phase is likelier than usual.", "Spin–orbit coupling, left out unless a result names it, is strong in At. In our r²SCAN tests it raised four astatides' formation energies by 0.2 eV per At atom, lowered KAtF₄'s by as much, and narrowed the astatides' gaps by up to 0.9 eV.", "The gap in r²SCAN+rVV10 is typically 20 to 30% too narrow, by our tests.", "With spin–orbit coupling a gap in r²SCAN+rVV10 is usually too narrow, so it needn't be nearer the real one than the gap without."], "caution": "Some of these results are doubtful; see the notes after them.", "structure": {"cell": {"a": 11.98}, "sites": [["Cs", "8c", 0.25, 0.25, 0.25], ["Li", "4a", 0, 0, 0], ["Sc", "4b", 0.5, 0.5, 0.5], ["At", "24e", 0.2523, 0, 0]], "relaxed_in": "r²SCAN+rVV10", "starting_structure": "a guess, made by putting other elements into a known structure and scaling its cell"}, "values": {"r²SCAN_gap_without_the_coupling_eV": 2.07, "r²SCAN_gap_with_the_coupling_eV": 1.62, "valence_top_at": "Γ", "conduction_bottom_at": "X", "valence_spin_splitting_meV": 0, "valence_spin_splitting_coefficient_α_eV_Å": 0, "conduction_spin_splitting_meV": 0, "conduction_spin_splitting_coefficient_α_eV_Å": 0}, "ground_state": {"method": "r²SCAN+rVV10", "program": "dft", "energy_above_hull_meV_per_atom": 19, "magnetic_order": "none"}, "notes_on_the_results": {"notes": ["Without the coupling, the valence edge at Γ is a threefold level. With it, the second pair of levels there lies under 1 meV lower than the first, and the third 44 meV lower. The closest fit to one threefold level has a split-off energy of 44 meV. That doesn't count as a value, since without the coupling another level lies 351 meV lower, and the coupling here may be strong enough to mingle the two.", "Without the coupling, the conduction edge isn't a threefold level that lies clear of the other bands, so it gets no split-off energy."]}, "run_times": {"this_property": ["r²SCAN single point, 2 runs (10 atoms): 4 s (3×3×3 k-mesh) and 7 s (5×5×5 k-mesh) on 4 vCPUs (AMD EPYC).", "r²SCAN single point with band energies, 2 runs (10 atoms, 3×3×3 k-mesh): 7 s (bands at 10 k-points) and 10 s (bands at 22 k-points) on 4 vCPUs (AMD EPYC).", "r²SCAN+SOC single point with band energies (10 atoms, 3×3×3 k-mesh, with a search for the band edges over many further k-points): 3.0 min on 16 vCPUs (Intel Xeon).", "Together these used 51 vCPU-minutes."]}}